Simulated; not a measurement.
{"formula": "SrCa2Pd6Pt3", "space_group": "R-3m", "property": "orbital make-up of the electronic states", "method": {"name": "r²SCAN, with Löwdin's projections of the states", "program": "our DFT code", "known_error": "In our tests on 61 crystals, our DFT code and VASP agreed within 0.05 eV on a centre and 1 point on a share nine times in ten, but another choice of orbitals often changes a share by 10 to 60% of itself, and typically moves a centre by 0.1 eV, or by 0.3 for an early metal's d and 0.7 for a metal's p."}, "notes": ["Our DFT code projects the states on free atoms' orbitals, made orthogonal by Löwdin's method, and our own script averages over energy, so counts and shares are approximate.", "A shell's centre is the mean energy of the middle 80% of its filled states, over all its element's atoms, and its marks are the means around their 10% and 90% points. Its count includes its share of the bonds, so a formally empty shell has one too.", "Energies are from the Fermi level, and states are counted down to −12 eV. A shell may have gaps between its marks, so its centre is a mean and needn't be a level. Weight in a distant band can pull a mark far out, and the centre too.", "Densities of states are of both spins, and are converged to about 5%, except beside narrow peaks and in dips. Those at the Fermi level are averaged over about 0.1 eV, so beside a steep edge they take in its tail.", "The rest of the states lies in shells that aren't named, such as most elements' outer s, or in no orbital, as between the atoms. Most metals' empty p shells aren't projected on, so their neighbours' counts and shares take in part of that weight.", "The empty d shells of Sr and Ca are projected on for the shares, and not for the counts.", "The d shells of Sr and Ca are wide enough to take in part of the neighbours' states, so their weight at the Fermi level can be too high.", "These states are calculated without spin–orbit coupling, which would split Pt 5d."], "structure": {"cell": {"a": 5.422, "c": 26.325}, "sites": [["Sr", "3a", 0, 0, 0], ["Ca", "6c", 0, 0, 0.141], ["Pd", "18h", 0.1654, 0.8346, 0.2488], ["Pt", "3b", 0, 0, 0.5], ["Pt", "6c", 0, 0, 0.3322]], "relaxed_in": "r²SCAN", "starting_structure": "a calculated one from the Open Quantum Materials Database"}, "values": {"filled_shells": {"Pd 4d": {"electrons_per_atom": 9.4, "centre_eV": -2.79, "lower_mark_eV": -4.6, "upper_mark_eV": -1.0}, "Pt 5d": {"electrons_per_atom": 9.2, "centre_eV": -2.64, "lower_mark_eV": -4.6, "upper_mark_eV": -0.8}}, "states_at_the_fermi_level_per_eV_per_atom": 0.69, "mean_states_per_eV_per_atom_in_ranges_from_the_fermi_level": {"−1.5 to 0 eV": 1.13, "−0.3 to 0 eV": 0.64, "0 to 0.3 eV": 0.71, "0 to 1.5 eV": 0.37}, "shares_at_the_fermi_level_percent": {"Pd 4d": 52, "Pt 5d": 29, "Ca 3d": 3, "Sr 4d": 3, "the rest": 14}, "states_at_the_fermi_level_per_eV_per_atom_of_its_element": {"Sr 4d": 0.22, "Ca 3d": 0.11, "Pd 4d": 0.71, "Pt 5d": 0.79}}, "ground_state": {"method": "r²SCAN", "program": "our DFT code", "energy_above_hull_meV_per_atom": 66, "magnetic_order": "none"}, "notes_on_the_results": {"notes": ["Within 1.5 eV of the Fermi level the density of states, per eV and atom and averaged over about 0.1 eV, is highest (1.75) at −1.10 eV. Within 1.5 eV of the Fermi level it is lowest (0.21) at +0.95 eV."]}, "run_times": {"this_property": ["Our DFT code, r²SCAN single point with density of states, 2 runs (12 atoms, 8×8×8 k-mesh, 14×14×14 k-mesh for the density of states): 34 to 37 s each on 16 vCPUs (AMD EPYC).", "Of these, the runs added for the analysis of the shells (methods run: r²SCAN) used 9.9 vCPU-minutes.", "Of these, the runs added for the analysis of the Fermi level (methods run: r²SCAN) used 9.1 vCPU-minutes.", "A calculation may also rest on runs that weren't added for it."]}}